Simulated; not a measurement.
{"formula": "BaZr2F10", "space_group": "C2/c", "property": "spin–orbit splittings at the band edges", "method": {"name": "r²SCAN with spin–orbit coupling", "program": "dft", "known_error": "In our tests on 11 semiconductors with no atom heavier than tellurium, r²SCAN's split-off energies were typically 5% under the measured ones (in Carrier and Wei, arXiv:cond-mat/0403409), while its gaps are usually too narrow, and its spin splittings have had only one test against measurement (Sakano et al., arXiv:1205.3005)."}, "notes": ["The bands, and so the gap, were made self-consistent with spin–orbit coupling, with no atom moved.", "The crystal has an inversion, which with time reversal keeps every level twofold, so no band's spins are split.", "Coordinates of k are in the reciprocal axes of the conventional cell.", "The remaining notes are on the crystal's structure and ground state.", "The gap of a halide in r²SCAN is typically 25 to 35% too narrow, by our tests."], "structure": {"cell": {"a": 6.074, "b": 15.644, "c": 8.779, "beta": 106.65}, "sites": [["Ba", "4e", 0, 0.0699, 0.25], ["Zr", "8f", 0.1874, 0.3447, 0.0972], ["F", "4e", 0, 0.2988, 0.25], ["F", "4e", 0, 0.7987, 0.25], ["F", "8f", 0.1121, 0.3602, 0.5636], ["F", "8f", 0.1487, 0.2068, 0.0701], ["F", "8f", 0.194, 0.0552, 1.0001], ["F", "8f", 0.2412, 0.4328, 0.2663]], "relaxed_in": "r²SCAN", "starting_structure": "a measured one from the Crystallography Open Database"}, "values": {"r²SCAN_gap_without_the_coupling_eV": 6.79, "r²SCAN_gap_with_the_coupling_eV": 6.78, "valence_top_at": "near k = (0.39, 0, −0.03)", "conduction_bottom_at": "Γ", "valence_spin_splitting_meV": 0, "valence_spin_splitting_coefficient_α_eV_Å": 0, "conduction_spin_splitting_meV": 0, "conduction_spin_splitting_coefficient_α_eV_Å": 0}, "ground_state": {"method": "r²SCAN", "program": "dft", "energy_above_hull_meV_per_atom": 14, "magnetic_order": "none"}, "notes_on_the_results": {"notes": ["Without the coupling, neither edge is a threefold level that lies clear of the other bands, so no split-off energy is given."]}, "run_times": {"this_property": ["r²SCAN+SOC single point with band energies (26 atoms, 24 k-points, with a search for the band edges over many further k-points): 22 s on 16 vCPUs (AMD EPYC)."]}}